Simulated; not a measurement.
{"title": "HF breaking the last Si–O back bond of (*O)SiF₃, on amorphous SiO₂ with 4.1 F per nm² (after 1 HF), at site 2", "sort": "cleavage of the last back bond", "process": "chemical etching, by neutral molecules or atoms in a vacuum, with no ions, light or solvent", "equation": "(*O)SiF₃ + HF(g) → *OH + SiF₄(g)", "notation": "A star marks an atom that is bound to the rest of the solid, a dot a dangling bond, and (g) one molecule or atom in the gas.", "surface": "amorphous SiO₂ with 4.1 F per nm². The surface had already been through (*O)₂SiF₂ + HF(g) → (*O)SiF₃ + *OH. Each earlier step gave the lowest such product that a search found, whatever its barrier. The values are those of this slab's site 2 alone, and a glass's other sites can differ widely, even with the same formula.", "molecules": ["HF, hydrogen fluoride"], "series": [{"series": "A molecule breaks one of a surface atom's bonds (the proton's relay: none; the surface: amorphous SiO₂ with 4.1 F per nm²; the site: 2; the bond: to *O (a back bond); the atom's end groups: F₃; the atom's bonds to the solid: 1; the earlier steps: 1 × HF)", "what_changes": "the etchant", "here": "HF"}, {"series": "A molecule breaks one of a surface atom's bonds (the etchant: HF; the surface: amorphous SiO₂ with 4.1 F per nm²; the site: 2; the bond: to *O (a back bond); the atom's end groups: F₃; the atom's bonds to the solid: 1; the earlier steps: 1 × HF)", "what_changes": "the proton's relay", "here": "none"}, {"series": "A molecule breaks one of a surface atom's bonds (the etchant: HF; the proton's relay: none; the atom's end groups: F₃; the atom's bonds to the solid: 1; the earlier steps: 1 × HF; the kind of bond: one to the solid)", "what_changes": "the surface and its site", "here": "amorphous SiO₂ with 4.1 F per nm²; site 2; (*O)SiF₃; bond to *O (a back bond)"}, {"series": "A molecule breaks one of a surface atom's bonds (the etchant: HF; the proton's relay: none; the surface: amorphous SiO₂ with 4.1 F per nm²; the site: 2; the atom's end groups at first: F₂; the kind of bond: one to the solid; the earlier steps' gas: HF)", "what_changes": "the number of earlier steps on that atom", "here": "1, (*O)SiF₃, bond to *O (a back bond)"}], "method": {"slab": "The slab was cut from a glass that the learned potential PET-MAD-S 1.6 quenched from the melt, and that r²SCAN+rVV10 relaxed to zero stress. Its lower part is held, and the cut bonds there are capped with H or OH. That potential chose which silanols to condense, and annealed the top, and r²SCAN+rVV10 then chose among several forms. F took the place of every silanol's OH, and one Si bears two. For this record DFT relaxed all but the 34 held atoms of the slab's 97 (Si₂₉H₇O₅₄F₇), in a periodic cell of 12.05 by 12.04 Å at 91° (1.45 nm²) that is 25 Å high. The cell's sides and the held atoms' places were set beforehand, with our DFT code, another plane-wave PAW code.", "dft": "Plane-wave PAW DFT in VASP 6.6.1, with a cutoff of 500 eV, the Γ point alone, Gaussian smearing of 0.01 eV and a dipole correction. Each gas is one molecule in a box, at the same cutoff. The PAW datasets are VASP's F_GW_new, H_GW, O_GW_new and Si, whose projectors are applied in real space on slabs. Structures were converged on r²SCAN+rVV10's own forces, to 0.03 eV/Å unless a doubt says otherwise, by our optimiser, in which a learned potential only chooses the next point. Each energy is then a single point from a fresh start, with its total moment held at a whole number. Where a closed shell on a slab had orbitals that polarise easily, or a narrow gap, a start with opposed moments was tried too, and a triplet if that won, if the gap was narrow or, in r²SCAN+rVV10, if one atom had filled and empty levels close together. A molecule with a small gap was tried at other total moments. Other methods began from r²SCAN+rVV10's moments, and on a slab kept an open shell's total. The lowest state is given, and that search can miss a lower one. The values in HSE06-D3(BJ), rev-vdW-DF2 and RPBE are such single points on r²SCAN+rVV10's structures, and not those methods' own minima or saddles. RPBE has no dispersion term, so can put a state that dispersion binds, as it does a large adsorbed molecule, far too high. Short launches in RPBE start each run, seed its spins, and print the charges of r²SCAN+rVV10's orbitals, which they then hold still. Their energies and forces, of which VASP can warn, aren't used. HSE06's exact exchange is on VASP's coarser grid (PRECFOCK = Fast), which by an estimate puts about 1% of such cases off by 0.02 to 0.05 eV, or over 10% of a small value.", "search": "Paths were searched with the potential PET-MAD (PET-MAD-S 1.6, learned from r²SCAN without spin), with D3(BJ) added. From 1 choice of reacting atoms it relaxed 108 poses with the bonds half made, tried to climb from 14 of them to saddles, and drove the bonds from 10 other starts, and found 24 paths, repeats included. 2 of the lowest paths were then tried in DFT. The record gives one that runs downhill from the gas if there is one, and otherwise the lowest, preferring those without side reactions. Each saddle has a negative curvature in DFT, and was followed down on both sides. A lower path, or another reaction altogether, may exist. Any barrier between the gas and the path's start wasn't searched for in DFT. Beside those counts, a second search from 35 new starts, with another learned potential, offered DFT one further path. The path that is given came from it. The lowest product was also sought by a second search, from new starts.", "clusters": "A value “on a cluster” is the slab's in HSE06-D3(BJ), plus the named method's less HSE06-D3(BJ)'s on H4F4OSi2, which is cut from each structure around the reacting atoms, with H on its 3 cut bonds. A gas is its own cluster. Those runs are PySCF's, all-electron and scalar-relativistic (X2C), with density fitting and no counterpoise correction. The functionals are in x2c-TZVPPall with added diffuse functions, and the VV10 and rVV10 terms are evaluated on densities that were converged without them. CCSD(T) is on restricted Hartree–Fock orbitals in x2c-TZVPPall, with a frozen core, and without the empty natural orbitals that MP2 and HSE06 hardly fill. MP2 adds those orbitals and the step to x2c-QZVPPall with diffuse functions, without extrapolating. Whatever the cluster leaves out, such as most of a molecule's binding by dispersion, stays the hybrid's. As a test of the cut, the change from r²SCAN+rVV10 to HSE06-D3(BJ) in the barrier differs by 0.03 eV between cluster and slab, or 3% of that value. In six steps of deposition, ωB97M-V's values on a cluster lay a mean 0.07 eV (6%) from its values on the whole slab in our DFT code, mostly binding more, and 0.19 eV (25%) for one adsorption.", "zero_point_terms": "They are harmonic, from the vibrations of 8 atoms at and around the reacting bonds, with all the others held. DFT's are from central differences of 0.03 Å, which soften the turning of an X–H, so that a free H₂'s or HF's reads up to about 200i cm⁻¹. "}, "known_errors": ["Where 17 saddles from the same search were set against experiments, mostly for small molecules on silicon and metals, r²SCAN+rVV10's energy from the gas was off by 0.38 eV on average (70% of their mean size), and too low in 16. Against seven measured activation energies of eliminations from silanes, halodisilanes and germanes in the gas, r²SCAN+rVV10 with zero-point terms was off by 0.18 eV on average (8%), and missed our mark on the changes between like reactions (0.28 eV off, or about 100% of their mean size). On those molecules ωB97M-V (7%) and CCSD(T) (5%) met our marks. The highest step of one atom's removal didn't predict the measured activation energies of eight whole etches of Si and SiO₂, and missed our mark. Three of those, all by halogens or their atoms, had a stage for which no path to a stable product was found, and the other five were off by 0.8 eV on average (about 80%). These checks, and any counts of repeated searches, are from calculations in our DFT code, another code. The quickest 26 of 28 steps that were searched afresh in both codes had the same sort of outcome, though in one a search found only a part of the path. Their r²SCAN+rVV10 barriers and other energies differed by a mean 0.018 eV (under 2%), and by at most 0.05 eV but for two reaction energies (0.13 and 0.28 eV), whose searches probably found different products. The other 2 weren't compared.", "In a random 44 steps with a whole barrier, a harder search from another seed moved that by a mean 0.04 eV (3%), and lowered no highest saddle by over 0.05 eV, but in two it found only a barrier 0.3 or 0.5 eV (5 or 48%) higher. Of eight with a partial or stray path, it lowered one by 1.05 eV (75% of those barriers' mean). Of 11 with no barrier, it gave a saddle in one. ", "Energies are electronic ones, extrapolated to no smearing, with no zero-point, thermal or entropy terms and no spin–orbit coupling. They hold for this slab and coverage, and the slab's size wasn't varied for this case.", "A surface that earlier steps prepared may not be in its lowest form. "], "reacting_bonds": {"mechanism_searched": "The reacting Si atom gains F, and the O atom from which it parts gains H.", "site_and_mechanism": "directly", "bonds_to_form": ["Si72–F98", "O70–H99"], "bonds_to_break": ["F98–H99", "Si72–O70"]}, "outcome": "One saddle was found on the path.", "values": [{"quantity": "barrier", "definition": "The energy of the saddle less that of the path's start.", "eV": {"r²SCAN+rVV10": 0.97, "CCSD(T) on a cluster": 1.23, "HSE06-D3(BJ)": 1.09, "rev-vdW-DF2": 0.94, "RPBE": 1.17, "ωB97M-V on a cluster": 1.12}, "agreement": "The slab's 3 methods with dispersion span 0.15 eV, or 15% of r²SCAN+rVV10's value.", "zero_point_term_to_add_eV": {"r²SCAN+rVV10": -0.05}}, {"quantity": "saddle's energy from the gas", "definition": "The energy of the saddle less that of the reactants apart. It's negative where the saddle lies below the gas's level.", "eV": {"r²SCAN+rVV10": 0.71, "CCSD(T) on a cluster": 1.03, "HSE06-D3(BJ)": 0.88, "rev-vdW-DF2": 0.74, "RPBE": 1.14, "ωB97M-V on a cluster": 0.89}, "agreement": "The slab's 3 methods with dispersion agree on the sign, and span 0.17 eV, or 24% of r²SCAN+rVV10's value. RPBE, without dispersion, has the same sign as r²SCAN+rVV10.", "zero_point_term_to_add_eV": {"r²SCAN+rVV10": 0.01}}, {"quantity": "reverse barrier", "definition": "The energy of the saddle less that of the path's end.", "eV": {"r²SCAN+rVV10": 1.24, "CCSD(T) on a cluster": 1.45, "HSE06-D3(BJ)": 1.3, "rev-vdW-DF2": 1.18, "RPBE": 1.36, "ωB97M-V on a cluster": 1.33}, "agreement": "The slab's 3 methods with dispersion span 0.12 eV, or 10% of r²SCAN+rVV10's value.", "zero_point_term_to_add_eV": {"r²SCAN+rVV10": -0.09}}, {"quantity": "adsorption energy", "definition": "The energy of the path's start less that of the reactants apart. It's negative where the gas binds, before it reacts. Only places near the reacting sites were searched.", "eV": {"r²SCAN+rVV10": -0.26, "CCSD(T) on a cluster": -0.2, "HSE06-D3(BJ)": -0.2, "rev-vdW-DF2": -0.2, "RPBE": -0.03, "ωB97M-V on a cluster": -0.23}, "agreement": "The slab's 3 methods with dispersion agree on the sign, and span 0.06 eV, or 23% of r²SCAN+rVV10's value.", "zero_point_term_to_add_eV": {"r²SCAN+rVV10": 0.05}}, {"quantity": "reaction energy", "definition": "The energy of the products apart less that of the reactants apart. It's negative where the step releases energy. The surface after was relaxed from this path's end, and may not be in its lowest form.", "eV": {"r²SCAN+rVV10": -0.26, "CCSD(T) on a cluster": -0.24, "HSE06-D3(BJ)": -0.23, "rev-vdW-DF2": -0.3, "RPBE": -0.63, "ωB97M-V on a cluster": -0.25}, "agreement": "The slab's 3 methods with dispersion agree on the sign, and span 0.07 eV, or 27% of r²SCAN+rVV10's value. RPBE, without dispersion, has the same sign as r²SCAN+rVV10.", "zero_point_term_to_add_eV": {"r²SCAN+rVV10": 0.07}}, {"quantity": "reaction energy before anything leaves", "definition": "The energy of the path's end less that of the reactants apart.", "eV": {"r²SCAN+rVV10": -0.52, "CCSD(T) on a cluster": -0.42, "HSE06-D3(BJ)": -0.42, "rev-vdW-DF2": -0.44, "RPBE": -0.21, "ωB97M-V on a cluster": -0.44}, "agreement": "The slab's 3 methods with dispersion agree on the sign, and span 0.10 eV, or 19% of r²SCAN+rVV10's value. RPBE, without dispersion, has the same sign as r²SCAN+rVV10.", "zero_point_term_to_add_eV": {"r²SCAN+rVV10": 0.09}}, {"quantity": "desorption energy of what leaves", "definition": "The energy of the products apart less that of the path's end. It includes the surface's relaxation afterwards, and no barrier to it was searched for.", "eV": {"r²SCAN+rVV10": 0.26, "CCSD(T) on a cluster": 0.18, "HSE06-D3(BJ)": 0.18, "rev-vdW-DF2": 0.14, "RPBE": -0.41, "ωB97M-V on a cluster": 0.19}, "agreement": "The slab's 3 methods with dispersion agree on the sign, and span 0.12 eV, or 46% of r²SCAN+rVV10's value. RPBE, without dispersion, has the opposite sign to r²SCAN+rVV10.", "zero_point_term_to_add_eV": {"r²SCAN+rVV10": -0.02}}], "rate_constants": {"about": "log₁₀ of rates in s⁻¹ over one saddle at one site, by harmonic transition-state theory. Each takes its method's energies, and r²SCAN+rVV10's quantum vibrations of the atoms that the zero-point terms cover, with those under 50 cm⁻¹ raised to that. The spread is that of the methods with dispersion. It isn't the whole error, since tunnelling, other paths, anharmonic motion and the other atoms' entropy are left out. None is given where a barrier is too low for the theory, or from a molecule that the method binds by under 3kT. They haven't been checked against measurements, and aren't rates of growth or etching.", "tables": [{"of": "From the gas over the saddle. It's for a free site and an ideal gas at 1 Torr, and holds while adsorbed molecules mostly desorb again. None is given where they would mostly fill the site.", "rates": [{"celsius": 25, "log10_per_second": {"r²SCAN+rVV10": -9.2, "CCSD(T) on a cluster": -14.5, "HSE06-D3(BJ)": -12.1, "rev-vdW-DF2": -9.6, "RPBE": -16.5, "ωB97M-V on a cluster": -12.2}, "spread_in_decades": 5.3}, {"celsius": 250, "log10_per_second": {"r²SCAN+rVV10": -4.2, "CCSD(T) on a cluster": -7.3, "HSE06-D3(BJ)": -5.9, "rev-vdW-DF2": -4.5, "RPBE": -8.4, "ωB97M-V on a cluster": -5.9}, "spread_in_decades": 3.1}, {"celsius": 600, "log10_per_second": {"r²SCAN+rVV10": -1.5, "CCSD(T) on a cluster": -3.3, "HSE06-D3(BJ)": -2.5, "rev-vdW-DF2": -1.7, "RPBE": -4.0, "ωB97M-V on a cluster": -2.5}, "spread_in_decades": 1.8}]}, {"of": "From the path's start over the saddle. The molecule can desorb instead, so this doesn't rank gases by how readily they react.", "rates": [{"celsius": 25, "log10_per_second": {"r²SCAN+rVV10": -3.8, "CCSD(T) on a cluster": -8.2, "HSE06-D3(BJ)": -5.7, "rev-vdW-DF2": -3.3, "RPBE": null, "ωB97M-V on a cluster": -6.3}, "spread_in_decades": 4.9}, {"celsius": 250, "log10_per_second": {"r²SCAN+rVV10": 2.6, "CCSD(T) on a cluster": 0.1, "HSE06-D3(BJ)": 1.6, "rev-vdW-DF2": 3.0, "RPBE": null, "ωB97M-V on a cluster": 1.3}, "spread_in_decades": 2.9}]}, {"of": "Backwards from the path's end over the saddle. The molecule can desorb instead, so this doesn't rank gases by how readily they react.", "rates": [{"celsius": 25, "log10_per_second": {"r²SCAN+rVV10": -7.5, "CCSD(T) on a cluster": -11.1, "HSE06-D3(BJ)": -8.5, "rev-vdW-DF2": -6.5, "RPBE": null, "ωB97M-V on a cluster": -9.0}, "spread_in_decades": 4.6}, {"celsius": 250, "log10_per_second": {"r²SCAN+rVV10": 0.8, "CCSD(T) on a cluster": -1.2, "HSE06-D3(BJ)": 0.2, "rev-vdW-DF2": null, "RPBE": null, "ωB97M-V on a cluster": -0.1}}, {"celsius": 600, "log10_per_second": {"r²SCAN+rVV10": 5.2, "CCSD(T) on a cluster": null, "HSE06-D3(BJ)": null, "rev-vdW-DF2": null, "RPBE": null, "ωB97M-V on a cluster": null}}]}]}, "notes": ["A separate search over sites and conformers found no product of this equation alone that lies more than 0.05 eV below this path's."], "states": {"about": "All of these are r²SCAN+rVV10's, unless a key names another method. An atom's number is its place in the cell, and a bonded neighbour is any atom within about 1.3 times the sum of the covalent radii, which at a saddle can be a mere contact. Energies count from the surface before the step, with any arriving gas far away. An imaginary wavenumber is from DFT's curvature along a direction that the optimiser's model gave, so its size is roughly a lower limit. Stiff vibrations are the harmonic ones above 1300 cm⁻¹, of the atoms around the reacting bonds alone. A slab's gap and edges are those of the whole thin slab at its k-points, surface states and underside included, so they aren't the material's own. Where a molecule has no bound empty level, its LUMO is a state of its box. The dipole is the whole cell's, and is positive where its positive end is on top. Bader's charges are from VASP's smooth valence density, in basins that critic2 found, and in tests lay up to 0.23 e from those of our DFT code (about 6% of Si's, and 10% of H's). ", "in_order": [{"state": "the surface before the step", "is": "a minimum", "lengths_Å": {"Si72–O70": 1.61}, "bonded_neighbours_Å": {"O70": "Si79 1.60, Si72 1.61", "Si72": "F96 1.56, F93 1.57, F92 1.57, O70 1.61"}, "bader_charges_e": {"O70": -1.61, "Si72": 3.29}, "gap_eV": {"r²SCAN+rVV10": 6.46, "HSE06-D3(BJ)": 7.62}, "band_edges_from_the_vacuum_eV": {"r²SCAN+rVV10": {"highest_filled": -8.87, "lowest_empty": -2.41}, "HSE06-D3(BJ)": {"highest_filled": -9.85, "lowest_empty": -2.23}}, "dipole_e_Å": -0.9, "angles_deg": {"Si72–O70–Si79": 138}}, {"state": "the arriving gas", "is": "a molecule of HF", "lengths_Å": {"F98–H99": 0.92}, "stiff_vibrations_per_cm": [4055], "bonded_neighbours_Å": {"F98": "H99 0.92", "H99": "F98 0.92"}, "bader_charges_e": {"F98": -0.77, "H99": 0.77}, "homo_lumo_gap_eV": {"r²SCAN+rVV10": 9.72, "HSE06-D3(BJ)": 10.73}}, {"state": "the path's start", "is": "a minimum", "energy_eV": -0.26, "lengths_Å": {"Si72–F98": 2.97, "O70–H99": 3.17, "F98–H99": 0.93, "Si72–O70": 1.61}, "stiff_vibrations_per_cm": [3915], "bonded_neighbours_Å": {"O70": "Si79 1.60, Si72 1.61", "Si72": "F96 1.56, F93 1.56, F92 1.58, O70 1.61", "F98": "H99 0.93", "H99": "F98 0.93"}, "bader_charges_e": {"O70": -1.61, "Si72": 3.29, "F98": -0.86, "H99": 0.86, "sum over the atoms from the gas": 0.0}, "gap_eV": {"r²SCAN+rVV10": 6.46, "HSE06-D3(BJ)": 7.62}, "dipole_e_Å": -1.06}, {"state": "the saddle", "is": "a saddle", "energy_eV": 0.71, "lengths_Å": {"Si72–F98": 1.83, "O70–H99": 1.16, "F98–H99": 1.21, "Si72–O70": 1.78}, "angles_deg": {"H99–F98–Si72": 78, "O70–Si72–F98": 72, "F98–H99–O70": 128, "Si72–O70–H99": 82}, "imaginary_wavenumber_per_cm": 734, "stiff_vibrations_per_cm": [1994], "bonded_neighbours_Å": {"O70": "H99 1.16, Si79 1.64, Si72 1.78", "Si72": "F93 1.57, F96 1.57, F92 1.61, F98 1.83, O70 1.78", "F98": "H99 1.21, Si72 1.83", "H99": "O70 1.16, F98 1.21"}, "bader_charges_e": {"O70": -1.55, "Si72": 3.29, "F98": -0.78, "H99": 0.7}, "gap_eV": {"r²SCAN+rVV10": 6.45, "HSE06-D3(BJ)": 7.61}, "dipole_e_Å": -0.92}, {"state": "the path's end", "is": "a minimum", "energy_eV": -0.52, "lengths_Å": {"Si72–F98": 1.56, "O70–H99": 0.97, "F98–H99": 2.77, "Si72–O70": 3.36}, "stiff_vibrations_per_cm": [3591], "bonded_neighbours_Å": {"O70": "H99 0.97, Si79 1.59", "Si72": "F93 1.56, F98 1.56, F92 1.56, F96 1.57", "F98": "Si72 1.56", "H99": "O70 0.97"}, "bader_charges_e": {"O70": -1.47, "Si72": 3.3, "F98": -0.82, "H99": 0.67}, "gap_eV": {"r²SCAN+rVV10": 6.41, "HSE06-D3(BJ)": 7.55}, "dipole_e_Å": -1.03}, {"state": "the surface after the step", "is": "a minimum", "lengths_Å": {"O70–H99": 0.97}, "stiff_vibrations_per_cm": [3560], "bonded_neighbours_Å": {"O70": "H99 0.97, Si79 1.59", "H99": "O70 0.97"}, "bader_charges_e": {"O70": -1.48, "H99": 0.69}, "gap_eV": {"r²SCAN+rVV10": 6.42, "HSE06-D3(BJ)": 7.56}, "band_edges_from_the_vacuum_eV": {"r²SCAN+rVV10": {"highest_filled": -8.94, "lowest_empty": -2.52}, "HSE06-D3(BJ)": {"highest_filled": -9.89, "lowest_empty": -2.34}}, "dipole_e_Å": -1.02}, {"state": "the leaving gas", "is": "a molecule of SiF₄", "lengths_Å": {"Si72–F98": 1.56}, "bonded_neighbours_Å": {"Si72": "F96 1.56, F93 1.56, F92 1.56, F98 1.56", "F98": "Si72 1.56"}, "bader_charges_e": {"Si72": 3.3, "F98": -0.82}, "homo_lumo_gap_eV": {"r²SCAN+rVV10": 10.5, "HSE06-D3(BJ)": 11.51}}]}, "structures": {"about": "Positions in Å of the reacting groups and the atoms that hold them, with the vacuum along +z. The minima and saddles are r²SCAN+rVV10's. The slab is periodic in its plane, so two bonded atoms may be printed a cell apart.", "the path's start": "O70 9.88 6.38 15.29; Si72 8.80 7.52 15.63; Si79 11.45 6.33 14.99; F92 8.98 8.65 14.54; F93 9.07 8.16 17.03; F96 7.33 7.02 15.56; F98 8.36 5.20 17.43; H99 7.97 4.50 16.97", "the saddle": "O70 9.90 6.41 15.41; Si72 8.71 7.71 15.68; Si79 11.49 6.38 15.01; F92 9.32 8.54 14.44; F93 9.09 8.67 16.87; F96 7.20 7.72 15.24; F98 8.32 6.35 16.84; H99 9.30 5.92 16.27", "the path's end": "O70 9.85 6.23 15.24; Si72 6.87 7.65 15.89; Si79 11.41 6.32 14.93; F92 7.94 8.12 14.84; F93 7.20 8.27 17.28; F96 5.45 8.12 15.42; F98 6.87 6.10 15.97; H99 9.21 6.22 14.50"}, "notes_on_the_results": {"doubts": ["This is one patch of 1.5 nm² of one glass, whose sites differ from each other and from other patches'. It has strained small rings, and hollows about 5 Å deep. Its highest filled level lies at its back."]}, "run_times": ["search for the lowest product with the learned potential PET-MAD and D3(BJ), 2 runs (97 to 99 atoms): 284 to 598 s each on 16 vCPUs (AMD EPYC, Intel Xeon).", "relaxations with the learned potential PET-MAD and D3(BJ) (97 atoms): 411 s on 8 vCPUs (AMD EPYC).", "search for the step's paths with the learned potential PET-MAD and D3(BJ) (99 atoms): 1,381 s on 16 vCPUs (AMD EPYC).", "starts for a second search with the learned potential PET-MAD and D3(BJ) (99 atoms): 326 s on 8 vCPUs (AMD EPYC).", "searches for saddles and their ends with a learned potential, and not DFT (99 atoms): 68 s on one shared H100.", "single points on a second search's paths with the learned potential PET-MAD and D3(BJ) (99 atoms): 81 s on 4 vCPUs (AMD EPYC).", "first guesses at the step's saddles with the learned potential PET-MAD and D3(BJ) (99 atoms): 271 s on 16 vCPUs (Intel Xeon).", "relaxations with a learned potential, and not DFT (94 atoms): 33 s on one shared H100.", "checks of the proposed structures with the learned potential PET-MAD and D3(BJ) (99 atoms): 48 s on 8 vCPUs (Intel Xeon).", "single points of a molecule or a capped cluster in HSE06-D3(BJ), ωB97M-V, r²SCAN+rVV10, in a triple-zeta basis, in PySCF, 7 runs (2 to 11 atoms): 10 to 81 s each on 8 vCPUs (AMD EPYC, Intel Xeon).", "CCSD(T) of a molecule or a capped cluster in a triple-zeta basis, with MP2 in a quadruple-zeta one, in PySCF, 4 runs (2 to 9 atoms): 10 to 93 s each on 8 vCPUs (AMD EPYC, Intel Xeon).", "CCSD(T) of a molecule or a capped cluster in a triple-zeta basis, with MP2 in a quadruple-zeta one, in PySCF, 3 runs (11 atoms): 155 to 211 s each on 16 vCPUs (AMD EPYC, Intel Xeon)."]}